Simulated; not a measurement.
{"formula": "SrZrSiO5", "space_group": "C2/c", "property": "relaxed structure and formation energy", "method": {"name": "r²SCAN", "program": "dft", "known_error": "On oxides and halides in our tests, it missed measured formation enthalpies by 0.07 eV per atom and volumes by 1% on average. Its competing phases and elements may have used any of our builds. Put on one zero, their energies agreed within 0.13 meV per atom in nine of ten, but about one magnetic run in fifty ended in another state."}, "notes": ["The hull is built from a list of measured and predicted phases of these elements, in the same method. Most of those were relaxed by a learned potential and then loosely by DFT, which in a few left the potential's cell as it was.", "In our tests the cohesive energies of 22 transition metals missed by 0.4 eV per atom on average, and a compound carries its elements' errors in proportion.", "A label such as O1 counts that element's sites, in the structure's order.", "Our list of phases has no other structure of this formula, so none was compared.", "The gap in r²SCAN is typically 20 to 30% too narrow, by our tests."], "caution": "Some of these results are doubtful; see the notes after them.", "structure": {"cell": {"a": 6.883, "b": 9.187, "c": 7.451, "beta": 113.41}, "sites": [["Sr", "4e", 0, 0.3348, 0.25], ["Zr", "4a", 0, 0, 0], ["Si", "4e", 0, 0.683, 0.25], ["O", "4e", 0, 0.078, 0.25], ["O", "8f", 0.0968, 0.2138, 0.6245], ["O", "8f", 0.1792, 0.4264, 0.9017]], "relaxed_in": "r²SCAN", "before_relaxation": {"source": "a calculated one from the Alexandria database", "space_group": "C2/c", "cell": {"a": 6.974, "b": 9.263, "c": 7.565, "beta": 113.63}, "sites": [["Sr", "4e", 0, 0.3344, 0.25], ["Zr", "4a", 0, 0, 0], ["Si", "4e", 0, 0.6823, 0.25], ["O", "4e", 0, 0.0777, 0.25], ["O", "8f", 0.0956, 0.2145, 0.6243], ["O", "8f", 0.1794, 0.4276, 0.8999]]}}, "values": {"formation_energy_eV_per_atom": -3.429, "energy_above_hull_meV_per_atom": 18, "cohesive_energy_eV_per_atom": 6.72, "band_gap_eV": 4.94, "gap_is_direct": false, "least_direct_gap_eV": 4.97, "density_g_per_cm3": 4.41, "volume_Å3_per_atom": 13.51, "magnetic_order": "none", "dimensions_of_bonding": 3, "is_polar": false, "nearest_neighbours_Å": {"Si–O": 1.64, "Zr–O": 2.0, "Sr–O": 2.36}, "neighbours": {"Sr": "9 O (7 at 2.36 to 2.83 and 2 at 3.39 Å) and 1 Si at 3.20 Å [2 more O at 3.73 Å]", "Zr": "6 O (2 at 2.00, 2 at 2.14 and 2 at 2.16 Å) [ZrO₆ octahedron]", "Si": "4 O (2 at 1.64 and 2 at 1.65 Å) [SiO₄ tetrahedron, angles 105 to 112°]", "O1": "2 Zr at 2.00 Å (138° apart) and 1 Sr at 2.36 Å", "O2": "1 Si at 1.65 Å, 1 Zr at 2.16 Å (Si–O–Zr 130°) and 2 Sr at 2.59 and 2.83 Å", "O3": "1 Si at 1.64 Å, 1 Zr at 2.14 Å (Si–O–Zr 145°) and 2 Sr at 2.55 and 3.39 Å"}, "shortest_distances_of_other_pairs_Å": {"Zr–Si": 3.46, "Sr–Zr": 3.54, "Zr–Zr": 3.73}, "lowest_mixture_of_other_formulas": [{"formula": "SrSiO3", "space_group": "C2/c", "share_of_atoms": 0.625, "formation_energy_eV_per_atom": -3.271, "structure_is_from": "the Materials Project"}, {"formula": "ZrO2", "space_group": "P2_1/c", "share_of_atoms": 0.375, "formation_energy_eV_per_atom": -3.742, "structure_is_from": "the Materials Project"}], "energy_above_that_mixture_meV_per_atom": 18}, "notes_on_the_results": {"notes": ["A learned potential took the relaxation's first steps, and DFT finished it. Its relaxation looked for no distortion of lower symmetry, except any that an order of spins or orbitals brings. A separate calculation of its harmonic phonons, in the same method, gave an imaginary mode. That may mean that the crystal would distort at 0 K. These values are for the structure as given.", "Through its 9 O, Sr shares edges with 4 Sr, 4 Zr and 3 Si, and corners with 2 Zr and 2 Si. Through its 6 O, Zr shares edges with 4 Sr, and corners with 2 Sr, 2 Zr (Zr–O–Zr 138°) and 4 Si. Through its 4 O, Si shares edges with 3 Sr, and corners with 2 Sr and 4 Zr.", "The formation energy is relative to fcc Sr (ferromagnetic in r²SCAN, unlike the real metal; the moments lower that metal by about 8 meV per Sr atom), ω-Zr (lower in r²SCAN than its usual form), diamond Si and O₂ molecules.", "No moments survive from a start with parallel spins.", "The band gap is indirect, from a point near k = (0.48, 0.04, −0.02) to Γ. The least direct gap lies at Γ. Here k is in the reciprocal axes of the conventional cell."]}, "run_times": {"relaxation_and_ground_state": ["The learned potential PET-MAD, first guess at the structure, which DFT may not use (16 atoms): 13 s on 4 vCPUs (AMD EPYC).", "r²SCAN single point (16 atoms, 45 k-points, spin-polarised): 16 s on 4 vCPUs (AMD EPYC).", "r²SCAN single point (16 atoms, 175 k-points): 7 s on 16 vCPUs (AMD EPYC).", "r²SCAN relaxation (16 atoms, 45 k-points, 5 steps): 9 s on 16 vCPUs (AMD EPYC).", "r²SCAN single point with band energies (16 atoms, 45 k-points, bands at 119 k-points): 12 s on 16 vCPUs (AMD EPYC).", "r²SCAN single point with band energies, 2 runs (16 atoms, 45 k-points): 12 s (bands at 17 k-points) and 18 s (bands at 28 k-points) on 4 vCPUs (AMD EPYC).", "Together these used 11 vCPU-minutes."]}}